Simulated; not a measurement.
{"formula": "CuI", "space_group": "F-43m", "property": "the gap's shift by zero-point motion and by warming, and its slope", "method": {"name": "the gap with temperature, starting from the crystal as relaxed in r²SCAN+rVV10", "program": "VASP 6.6.1; our DFT code; the learned potential PET-OMAD; the learned potential PET-MAD", "settings": {"functional": "r2SCAN"}, "run_in": "r²SCAN", "by_quantity": ["band gap: r²SCAN+rVV10's gap plus its shift to 300 K, by r²SCAN's harmonic phonons, and in part a learned potential's expansion of a structure that it relaxed and DFT didn't", "slope of the gap with temperature, zero-point shift of the gap: r²SCAN's harmonic phonons, and in part a learned potential's expansion of a structure that it relaxed and DFT didn't"], "in_general": "Second-order perturbation theory (Allen, Heine and Cardona, non-adiabatic) shifts the ground state's band edges by PBEsol's or r²SCAN's harmonic phonons, corrected for long polar waves. Thermal expansion comes from a learned potential, which relaxes the crystal itself, and its effect from the ground state's method. Anharmonicity, spin–orbit coupling and excitons are omitted. PBE's zero-point shifts mostly lie within 25% of measured ones (Miglio and others, 2020), and slopes are usually too gentle. A run that names no functional takes r²SCAN where the tool allows that for the crystal, and otherwise PBEsol. In our tests on 15 crystals, r²SCAN's zero-point shifts were 40% over measured ones at the median. PBEsol's shifts are ABINIT's or Quantum ESPRESSO 7.5's, with our own pseudopotentials. r²SCAN's are VASP's, from displaced supercells. Our scripts join the sums and work out α, the expansion, supercells' force constants and, outside ABINIT, the longest waves."}, "values": {"zero-point_shift_of_the_gap_with_r²SCAN's_phonons_in_meV": -30, "shift_of_the_gap_at_300_K_from_the_static_crystal's_with_r²SCAN's_phonons_in_meV": -53, "change_of_the_gap_with_temperature_near_300_K_with_r²SCAN's_phonons_in_meV/K": -0.12, "change_of_the_gap_with_temperature_near_300_K_at_a_fixed_lattice_with_r²SCAN's_phonons_in_meV/K": -0.009, "zero-point_shift_of_the_gap_at_a_fixed_lattice_with_r²SCAN's_phonons_in_meV": -16, "shift_of_the_gap_at_300_K_at_a_fixed_lattice_with_r²SCAN's_phonons_in_meV": -16, "band_gap_at_300_K_with_r²SCAN's_phonons_in_eV": 1.62, "Fröhlich_coupling_α_of_the_more_strongly_coupled_carrier_with_r²SCAN's_phonons": 0.7}, "structure": {"cell": {"a": 5.981}, "sites": [["Cu", "4a", 0, 0, 0], ["I", "4c", 0.25, 0.25, 0.25]], "relaxed_in": "r²SCAN+rVV10", "starting_structure": "a measured one from the Crystallography Open Database"}, "notes_on_the_results": {"notes": ["The gap with temperature, by the non-adiabatic theory of Allen, Heine and Cardona in VASP, with r²SCAN's electrons and harmonic phonons in the ground state's own cell. Between the ground state's band edges this calculation has a gap of 1.73 eV.", "At a fixed lattice, zero-point motion moves the valence edge (at Γ) by +6 meV and the conduction edge (at Γ) by −9, and so the gap by −16. At 300 K these are −26, −41 and −16 meV.", "For comparison, the long-range field of polar phonons alone would bind a hole by 13 meV (α = 0.71, with ⟨√m⟩² = 0.77 electron masses), and an electron by 6 meV (α = 0.35, with ⟨√m⟩² = 0.18 electron masses). That is Fröhlich's αħω, with ε∞ = 5.8, ε₀ = 7.0 and a mean polar phonon of 18 meV. The Born charges and ε∞ are by perturbation theory in our DFT code, with r²SCAN.", "The phonons' mean energy is 13 meV. The atoms' root mean square displacements along one axis at 0 and 300 K are, in pm: Cu 5.9 and 16.9; I 4.3 and 13.4.", "The thermal expansion is by the quasi-harmonic approximation to first order, in the learned potential PET-OMAD, on a structure that the potential relaxed and DFT didn't. Put on the ground state's own cell, it changes the volume by +0.49% at 0 K and +1.25% at 300 K. In r²SCAN+rVV10 that moves the gap by −15 and −38 meV, with a slope of −0.111 meV/K near 300 K. A second learned potential, PET-MAD, gives its own expansion, likewise of a structure that it relaxed, by which the gap in r²SCAN+rVV10 moves by −16 and −50 meV, with a slope of −0.148 meV/K. Such potentials' expansions are typically 10 to 20% off measurement.", "In all, the gap lies −30 meV from the static crystal's at 0 K, and −53 meV at 300 K. Near 300 K it changes by −0.120 meV/K: −0.009 by vibrations and −0.111 by expansion. With r²SCAN+rVV10's static gap of 1.67 eV, that leaves 1.62 eV at 300 K.", "The phonons were calculated in one supercell, of 54 atoms and with one wave vector for its electrons, and interpolated to a mesh of 28×28×28, with a correction for longer polar waves. Halving that mesh moves the shifts at 0 and 300 K by 6 and 3 meV, and the slope by 0.04 meV/K. The interpolation has the atoms' dipoles but not their quadrupoles, which overstates the piezoelectric coupling to sound, and can steepen the gap's fall by a few hundredths of a meV/K. In CuCl and CuBr, Cu's part of the zero-point shift is measured to oppose the halogen's, so a small shift needn't mean that isotopes hardly move the gap. CuI's measured gap falls by 0.55 meV for each unit that Cu's mass gains (Cardona, arXiv:cond-mat/0108160). Spin–orbit coupling is left out, which with I can change an edge and its shift."], "on_the_method": {"caveats": ["A second learned potential, PET-MAD, gives its own expansion, likewise of a structure that it relaxed, by which the gap in r²SCAN+rVV10 moves by −16 and −50 meV, with a slope of −0.148 meV/K. Such potentials' expansions are typically 10 to 20% off measurement."]}}, "run_times": {"this_calculation": ["Our DFT code, r²SCAN single point (2 atoms, 7×7×7 k-mesh): 2 s on 4 vCPUs (Intel Xeon).", "Our DFT code, r²SCAN DFPT permittivity and Born charges with their ground state (2 atoms, 7×7×7 k-mesh, 8×8×8 k-mesh for the field's response in a reduced basis): 30 s on 4 vCPUs (Intel Xeon).", "The learned potential PET-OMAD, relaxation, and quasi-harmonic phonons in supercells (2-atom unit cell): 22 s on 4 vCPUs (AMD EPYC).", "Our DFT code, r²SCAN+rVV10 single point, 7 runs (2 atoms, 9×9×9 k-mesh): 3 to 4 s each on 4 vCPUs (Intel Xeon), summing to 23 s.", "Our DFT code, r²SCAN+rVV10 single point with band energies, 7 runs (2 atoms, 6×6×6 k-mesh, bands at 32 k-points): 3 s each on 4 vCPUs (Intel Xeon), summing to 21 s.", "The learned potential PET-MAD, relaxation, and quasi-harmonic phonons in supercells (2-atom unit cell): 29 s on 4 vCPUs (AMD EPYC)."]}}